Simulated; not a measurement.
{"formula": "InTe", "space_group": "R3m", "property": "self-trapping of a carrier as a small polaron", "of": {"carrier": "electron"}, "method": {"name": "r²SCAN+rVV10 supercell at one k-point, searched from several distortions in PBEsol, with the carrier's self-interaction avoided by taking its energy from an orbital of the distorted, neutral cell and its forces from a run with a twentieth of it, and corrected for the cell's size", "program": "VASP 6.6.1, with our DFT code for the permittivities, and pydefect 0.10.1 for the correction", "known_error": "In 34 cases in oxides and halides, of which only three were free holes, it agreed with measurement on whether a carrier traps itself."}, "notes": ["A starting distortion around a single atom was calculated for In, and for no other element.", "The values leave out spin–orbit coupling.", "The remaining notes are on the crystal's structure and ground state.", "Without spin–orbit coupling, a narrow gap in r²SCAN+rVV10 of a compound of Sb, Te, Hg or Tl can be too wide as well as too narrow."], "values": {"trapping_energy_eV": 0.0}, "structure": {"cell": {"a": 4.312, "c": 26.659}, "sites": [["In", "3a", 0, 0, 0], ["In", "3a", 0, 0, 0.1042], ["Te", "3a", 0, 0, 0.2816], ["Te", "3a", 0, 0, 0.4894]], "relaxed_in": "r²SCAN+rVV10", "starting_structure": "a calculated one from the Open Quantum Materials Database"}, "ground_state": {"method": "r²SCAN+rVV10", "program": "our DFT code", "energy_above_hull_meV_per_atom": 0, "magnetic_order": "none"}, "notes_on_the_results": {"notes": ["The supercell has 48 atoms, and its images lie 12.6 Å apart. In that cell, at one mean-value k-point, away from Γ, VASP relaxed five starting distortions with PBEsol, and then with r²SCAN+rVV10 the lowest that stayed localised and the likeliest that didn't. In r²SCAN+rVV10, at that k-point, the undistorted cell's lowest empty orbital is 60% on In and 40% on Te, counting only what lies within spheres about the atoms, which would miss much of it if it is s-like.", "No self-trapped electron was found. Held on and around one In (one with 1 In and 3 Te neighbours), it costs 0.38 eV more than a free electron at the conduction-band bottom, and is on the verge of spreading out. So the trapping energy is given as 0. A large polaron, wider than the cell, isn't ruled out."]}, "run_times": {"this_property": ["Our DFT code, r²SCAN single point, 2 runs (4 atoms): 6 s (81 k-points) and 9 s (338 k-points) on 4 vCPUs (AMD EPYC).", "Our DFT code, r²SCAN single point with band energies, 2 runs (4 atoms, 196 k-points): 8 s (bands at 9 k-points) and 13 s (bands at 88 k-points) on 4 vCPUs (AMD EPYC).", "Our DFT code, r²SCAN DFPT Γ-point phonons, permittivity and Born charges with their ground state (4 atoms, 338 k-points, further k-points of its own for the field's response): 52 s on 16 vCPUs (AMD EPYC).", "pydefect, finite-size charge corrections, 3 runs: 2 to 5 s each on 4 vCPUs (AMD EPYC), summing to 11 s."]}}